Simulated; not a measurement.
{"material": "Hf0.5Zr0.5O2 with Ti on 12.5% of the cation sites, as a (111) film at -2% biaxial strain", "wanted": "its permittivity, stiffness and piezoelectric constants", "series": ["Hf0.5Zr0.5O2 with n Ti on cation sites, in a cell of 32 formula units, as a (111) film at -2% strain: the number n changes", "Hf0.5Zr0.5O2 with 4 X on cation sites, in a cell of 32 formula units, as a (111) film at -2% strain: the element X changes", "Hf0.5Zr0.5O2 with 4 Ti on cation sites, in a cell of 32 formula units, as a (111) film: the strain changes", "Fluorite oxides with 4 Ti on cation sites, in a cell of 32 formula units, as a (111) film at -2% strain: the host changes"], "method": "Plane-wave PAW DFT in our DFT code, at 0 K, in a neutral periodic cell of 32 formula units, Hf14Zr14Ti4O64, with a smooth cutoff centred at 570 eV (510 in HSE06). Structures were searched with the learned potential PET-MAD, and relaxed on the forces of r²SCAN+rVV10. The cations are in one fixed quasi-random arrangement. The search for the tetragonal phase leans against forms in which Hf and Zr lose their eighth bond, so such a form can lie lower. The film is a bulk cell with no surfaces, whose plane is held at this strain from the same composition's stress-free polar phase (positive is tensile). It can stretch and shear out of that plane. The other phases are clamped to that plane, each in the lowest of the orientations that fit it best. One that wasn't found may last in an orientation that fits less well. Values in r²SCAN, PBEsol and LDA are each relaxed again in that functional, on its own lattice. Gaps are between the last filled and the first empty level on four k-points that include Γ, after a search for lower electronic states, and HSE06's are on the r²SCAN+rVV10 structures. Optical permittivities and Born charges are by perturbation theory, on k-points that our DFT code refines. The ions' harmonic response, the stiffness and the Berry phases are by finite differences on the k-point (¼, ¼, ¼).", "definitions": "Permittivities are relative and at fixed strain, stiffnesses are at fixed field, and piezoelectric constants are the proper ones. All are those of one domain, with no part from moving walls, hopping defects or a change of phase. Axes 1, 2 and 3 are x, y and z, which lie along or near each cell's a, b and c. In the polar phase a is the long axis, and c points along the polarisation as counted from the fluorite structure. The tetragonal phase has a cell like the fluorite's, and its fourfold axis is that of its largest shift, which is usually a. d33f is along the normal of the film, with the plane across it clamped. A mean is a third of the trace. Stiffnesses are the slopes of the stress in the strained state, and C13 is that of σ3. The effective polar frequency is that at which one vibration with all the Born charges' strength would give the ions' part of the permittivity. The shifts are means along axis 3, for a field or a strain along it, and linearity is tested only there. Coordinations are Hoppe's effective ones.", "known_errors": ["Mean errors of r²SCAN+rVV10 against measurements at room temperature, with marks that were set beforehand: monoclinic and polar fluorites' static permittivity, 17% on 4 values (mark 25%); bulk yttria-stabilised zirconia's static permittivity, 21% on 4 values (mark 20%) and 44% on 1 change with doping, which misses; doped tetragonal and cubic films' static permittivity, 41% on 6 values (mark 25%), which misses; yttria-stabilised zirconia's optical permittivity, 9% on 1 value (mark 10%).", "For HfO2 and its alloys alone, the sizes were off by these amounts: static permittivity −31 to +145% (8 values).", "For ZrO2 and its alloys alone, the sizes were off by these amounts: static permittivity −11 to +27% (6 values); optical permittivity +9% (1 value).", "Laboratories differ by up to about half on these permittivities. Stiffnesses, piezoelectric constants, strained films and uncompensated vacancies weren't checked against measurements.", "Against denser k-meshes, in one or two doped cells, the semilocal permittivities, stiffnesses and e33 moved by 0.2% at most, and the shears' e by under 2%, but the one k-point splits tetragonal HfO2's two equal principal values by up to 6%.", "In 16 polar cells VASP, along our DFT code's patterns of shifts, differed on average by 2.9% in the ions' part of ε33, 3.7% in e33 and 0.6% in C33.", "In 3 doped hafnias, the standard deviation between two or three quasi-random arrangements was 0 to 2% in the monoclinic phase's mean static permittivity, 1 to 5% in the polar one's, 18 to 39% in the tetragonal one's and 7 to 43% in e33.", "In 5 doped zirconias, the standard deviation between two or three quasi-random arrangements was 0 to 1% in the monoclinic phase's mean static permittivity, 1 to 10% in the polar one's, 2 to 7% in the tetragonal one's and 3 to 32% in e33."], "doubts": ["Some of these results are doubtful; see the notes after them."], "phases": {"polar orthorhombic (Pca2₁)": {"mean_static_permittivity": {"r²SCAN+rVV10": 25.0, "r²SCAN": 26.2, "PBEsol": 26.3, "LDA": 24.4}, "static_permittivity_normal_to_the_film": {"r²SCAN+rVV10": 26.6, "r²SCAN": 27.8, "PBEsol": 28.1, "LDA": 26.0}, "static_permittivity_11_22_33": {"r²SCAN+rVV10": [21.8, 26.5, 26.7], "r²SCAN": [22.4, 27.8, 28.5], "PBEsol": [23.1, 28.5, 27.2], "LDA": [21.6, 26.6, 25.0]}, "mean_optical_permittivity": {"r²SCAN+rVV10": 5.17, "r²SCAN": 5.14, "PBEsol": 5.63, "LDA": 5.64}, "e33_C_per_m2": {"r²SCAN+rVV10": -2.06, "r²SCAN": -2.03, "PBEsol": -1.92, "LDA": -2.12}, "e31_C_per_m2": {"r²SCAN+rVV10": -1.91, "r²SCAN": -2.56, "PBEsol": -1.76, "LDA": -1.29}, "e32_C_per_m2": {"r²SCAN+rVV10": -2.11, "r²SCAN": -2.26, "PBEsol": -1.98, "LDA": -1.85}, "e15_C_per_m2": {"r²SCAN+rVV10": -0.31, "r²SCAN": -0.43, "PBEsol": -0.31, "LDA": -0.21}, "e24_C_per_m2": {"r²SCAN+rVV10": 0.85, "r²SCAN": 0.84, "PBEsol": 0.91, "LDA": 0.91}, "d33f_pm_per_V": {"r²SCAN+rVV10": -3.41, "r²SCAN": -4.58, "PBEsol": -3.18, "LDA": -2.51}, "C11_C22_C33_GPa": {"r²SCAN+rVV10": [416, 408, 385], "r²SCAN": [372, 403, 387], "PBEsol": [402, 393, 371], "LDA": [449, 415, 380]}, "C23_C13_C12_GPa": {"r²SCAN+rVV10": [133, 121, 168], "r²SCAN": [128, 103, 145], "PBEsol": [131, 123, 165], "LDA": [141, 144, 192]}, "C44_C55_C66_GPa": {"r²SCAN+rVV10": [91, 98, 137], "r²SCAN": [88, 88, 130], "PBEsol": [83, 91, 130], "LDA": [89, 102, 142]}, "gap_eV": {"r²SCAN+rVV10": 3.43, "r²SCAN": 3.41, "PBEsol": 3.03, "LDA": 3.05, "HSE06": 4.71}, "lattice_constants_A": {"r²SCAN+rVV10": [5.181, 4.962, 5.002], "r²SCAN": [5.203, 4.974, 5.019], "PBEsol": [5.172, 4.958, 4.996], "LDA": [5.123, 4.919, 4.95]}, "what_explains_them_in_r²SCAN+rVV10": {"angles_deg": [88.5, 88.7, 88.7], "volume_per_cation_site_A3": 32.11, "density_g_per_cm3": 8.065, "by_element": {"Ti": {"coordination": 6.3, "bond_A": 2.016, "bader_charge_e": 2.36, "mean_born_charge_e": 5.23, "shift_against_O_pm_per_MV_per_cm": 0.91, "shift_against_O_pm_per_percent_of_strain": -1.12}, "Hf": {"coordination": 6.8, "bond_A": 2.114, "bader_charge_e": 2.72, "mean_born_charge_e": 5.3, "shift_against_O_pm_per_MV_per_cm": 0.8, "shift_against_O_pm_per_percent_of_strain": -1.35}, "Zr": {"coordination": 6.7, "bond_A": 2.127, "bader_charge_e": 2.69, "mean_born_charge_e": 5.38, "shift_against_O_pm_per_MV_per_cm": 0.86, "shift_against_O_pm_per_percent_of_strain": -1.39}, "O": {"coordination": 3.4, "bond_A": 2.103, "bader_charge_e": -1.33, "mean_born_charge_e": -2.66}}, "mean_stress_in_the_plane_GPa": -8.2, "anions'_mean_polar_shift_A": 0.301, "effective_polar_frequency_per_cm": 310, "ions'_part_of_the_permittivity_33": {"linear": 21.7, "between fields of ±1 MV/cm": 21.7}, "with_the_ions_clamped": {"e33_C_per_m2": 0.67, "C33_GPa": 459}, "ions'_part_of_e33_C_per_m2": {"linear": -2.73, "between strains of ±0.5%": -2.74}}}, "tetragonal (P4₂/nmc)": {"orientation": "It has its fourfold axis at about 55° to the film's normal.", "mean_static_permittivity": {"r²SCAN+rVV10": 43.2, "r²SCAN": 39.0, "PBEsol": 41.0, "LDA": 44.4}, "static_permittivity_normal_to_the_film": {"r²SCAN+rVV10": 52.9, "r²SCAN": 43.9, "PBEsol": 46.5, "LDA": 31.7}, "static_permittivity's_principal_values": {"r²SCAN+rVV10": [19.3, 41.2, 69.0], "r²SCAN": [19.3, 41.1, 56.5], "PBEsol": [20.8, 44.0, 58.3], "LDA": [21.0, 37.0, 75.2]}, "mean_optical_permittivity": {"r²SCAN+rVV10": 5.05, "r²SCAN": 5.01, "PBEsol": 5.51, "LDA": 5.55}, "gap_eV": {"r²SCAN+rVV10": 3.59, "r²SCAN": 3.6, "PBEsol": 3.17, "LDA": 3.08, "HSE06": 4.86}, "lattice_constants_A": {"r²SCAN+rVV10": [5.228, 5.03, 5.033], "r²SCAN": [5.264, 5.042, 5.044], "PBEsol": [5.219, 5.027, 5.03], "LDA": [5.128, 4.995, 5.005]}, "share_of_Hf_and_Zr_with_eight_bonds_of_those_that_vacancies_allow": {"r²SCAN+rVV10": 0.5, "r²SCAN": 0.46, "PBEsol": 0.46, "LDA": 0.5}, "what_explains_them_in_r²SCAN+rVV10": {"angles_deg": [87.4, 87.8, 87.5], "volume_per_cation_site_A3": 33.0, "density_g_per_cm3": 7.849, "by_element": {"Ti": {"coordination": 4.8, "bond_A": 1.914, "bader_charge_e": 2.35, "mean_born_charge_e": 5.34, "shift_against_O_pm_per_MV_per_cm": 3.67}, "Hf": {"coordination": 6.4, "bond_A": 2.115, "bader_charge_e": 2.73, "mean_born_charge_e": 5.32, "shift_against_O_pm_per_MV_per_cm": 1.89}, "Zr": {"coordination": 6.6, "bond_A": 2.138, "bader_charge_e": 2.69, "mean_born_charge_e": 5.36, "shift_against_O_pm_per_MV_per_cm": 3.04}, "O": {"coordination": 3.1, "bond_A": 2.096, "bader_charge_e": -1.33, "mean_born_charge_e": -2.67}}, "mean_stress_in_the_plane_GPa": -3.0, "anions'_mean_tetragonal_shift_along_a_b_c_A": [0.33, 0.02, 0.04], "effective_polar_frequency_per_cm": 221, "ions'_part_of_the_permittivity_33": {"linear": 45.1, "between fields of ±1 MV/cm": 62.8}}}, "monoclinic (P2₁/c)": {"orientation": "It has its long axis (when stress-free) at about 55° to the film's normal, its twofold axis at about 55° to the film's normal and the normal within its acute angle.", "mean_static_permittivity": {"r²SCAN+rVV10": 26.0, "r²SCAN": 25.6, "PBEsol": 36.6, "LDA": 25.5}, "static_permittivity_normal_to_the_film": {"r²SCAN+rVV10": 24.8, "r²SCAN": 24.7, "PBEsol": 39.9, "LDA": 24.7}, "static_permittivity's_principal_values": {"r²SCAN+rVV10": [16.6, 26.0, 35.2], "r²SCAN": [16.9, 26.2, 33.8], "PBEsol": [17.3, 27.1, 65.3], "LDA": [16.8, 23.7, 36.0]}, "mean_optical_permittivity": {"r²SCAN+rVV10": 4.93, "r²SCAN": 4.9, "PBEsol": 5.36, "LDA": 5.39}, "gap_eV": {"r²SCAN+rVV10": 3.59, "r²SCAN": 3.56, "PBEsol": 3.16, "LDA": 3.13, "HSE06": 4.87}, "lattice_constants_A": {"r²SCAN+rVV10": [5.014, 5.118, 5.33], "r²SCAN": [5.03, 5.133, 5.352], "PBEsol": [5.012, 5.114, 5.327], "LDA": [4.969, 5.072, 5.272]}, "what_explains_them_in_r²SCAN+rVV10": {"angles_deg": [83.4, 86.9, 88.8], "volume_per_cation_site_A3": 33.92, "density_g_per_cm3": 7.636, "by_element": {"Ti": {"coordination": 5.4, "bond_A": 1.969, "bader_charge_e": 2.36, "mean_born_charge_e": 5.34, "shift_against_O_pm_per_MV_per_cm": 0.8}, "Hf": {"coordination": 6.5, "bond_A": 2.109, "bader_charge_e": 2.72, "mean_born_charge_e": 5.25, "shift_against_O_pm_per_MV_per_cm": 0.44}, "Zr": {"coordination": 6.2, "bond_A": 2.111, "bader_charge_e": 2.68, "mean_born_charge_e": 5.34, "shift_against_O_pm_per_MV_per_cm": 0.47}, "O": {"coordination": 3.2, "bond_A": 2.093, "bader_charge_e": -1.33, "mean_born_charge_e": -2.65}}, "mean_stress_in_the_plane_GPa": -3.5, "effective_polar_frequency_per_cm": 296, "ions'_part_of_the_permittivity_33": {"linear": 13.1, "between fields of ±1 MV/cm": 13.1}}}}, "changes": {"from": "Hf0.5Zr0.5O2 with Ti on 12.5% of the cation sites, as a (111) film at 0% biaxial strain", "the polar phase's static permittivity normal to the film": {"r²SCAN+rVV10": -0.1, "r²SCAN": -0.4, "PBEsol": 0.0, "LDA": -0.1, "methods_agree_on_the_sign": "too close to tell"}, "the polar phase's e33, in C/m²": {"r²SCAN+rVV10": 0.2, "r²SCAN": 0.24, "PBEsol": 0.16, "LDA": -0.24, "methods_agree_on_the_sign": "no"}, "the polar phase's d33 with its plane clamped, in pm/V": {"r²SCAN+rVV10": 0.45, "r²SCAN": 0.62, "PBEsol": 0.34, "LDA": -0.37, "methods_agree_on_the_sign": "no"}, "the tetragonal phase's static permittivity normal to the film, with its fourfold axis at about 55° to the film's normal": {"r²SCAN+rVV10": -10.5, "PBEsol": -51.4, "LDA": -52.2, "methods_agree_on_the_sign": "yes", "note": "In at least one method the other case's tetragonal cell is far from its pure phase."}, "the monoclinic phase's static permittivity normal to the film, with its long axis (when stress-free) at about 55° to the film's normal, its twofold axis at about 55° to the film's normal and the normal within its acute angle": {"r²SCAN+rVV10": -0.6, "r²SCAN": -1.3, "PBEsol": 13.4, "LDA": -0.8, "methods_agree_on_the_sign": "no", "note": "In at least one method the other case's monoclinic cell is far from its pure phase."}}, "r²SCAN+rVV10_structure_of_the_polar_phase": {"cell_A": [[10.36, 0.129, 0.131], [0.098, 9.922, 0.131], [0.098, 0.129, 10.002]], "fractional_positions": {"Ti": "0.9828 0.9956 0.9986; 0.7670 0.4887 0.7494; 0.4823 0.4959 0.4974; 0.5154 0.2586 0.2549", "Hf": "0.9836 0.9920 0.4997; 0.0166 0.7603 0.2500; 0.9830 0.4923 0.5027; 0.0142 0.2577 0.7510; 0.7349 0.7551 0.4974; 0.7304 0.2647 0.5036; 0.5154 0.7523 0.7481; 0.5163 0.7578 0.2505; 0.4851 0.4882 0.0026; 0.5195 0.2634 0.7518; 0.2654 0.9900 0.2459; 0.2326 0.7607 0.0019; 0.2347 0.7594 0.4976; 0.2337 0.2565 0.9978", "Zr": "0.0151 0.7588 0.7528; 0.9839 0.4910 0.9975; 0.0160 0.2586 0.2533; 0.7649 0.9886 0.7494; 0.7649 0.9938 0.2464; 0.7361 0.7572 0.9999; 0.7623 0.4881 0.2523; 0.7322 0.2602 0.0038; 0.4876 0.9940 0.9966; 0.4872 0.9936 0.4994; 0.2647 0.9890 0.7506; 0.2670 0.4901 0.7473; 0.2685 0.4871 0.2510; 0.2368 0.2605 0.5000", "O": "0.8681 0.8526 0.8741; 0.8821 0.8511 0.6218; 0.8681 0.8537 0.3735; 0.8879 0.8572 0.1199; 0.9311 0.5828 0.8099; 0.8124 0.5845 0.5727; 0.9343 0.5879 0.3185; 0.8141 0.5846 0.0684; 0.8640 0.3567 0.8716; 0.8800 0.3528 0.6268; 0.8683 0.3538 0.3778; 0.8818 0.3495 0.1242; 0.9366 0.0839 0.8206; 0.8143 0.0891 0.5671; 0.9327 0.0872 0.3160; 0.8197 0.0833 0.0599; 0.6166 0.8847 0.8703; 0.6328 0.8875 0.6219; 0.6175 0.8960 0.3711; 0.6342 0.8933 0.1224; 0.6881 0.6474 0.8083; 0.5596 0.6510 0.5563; 0.6882 0.6646 0.3141; 0.5643 0.6586 0.0669; 0.6208 0.3962 0.8762; 0.6367 0.4004 0.6315; 0.6094 0.3970 0.3819; 0.6278 0.3933 0.1318; 0.6819 0.1567 0.8247; 0.5671 0.1608 0.5722; 0.6812 0.1702 0.3141; 0.5641 0.1606 0.0758; 0.3686 0.8497 0.8735; 0.3830 0.8479 0.6222; 0.3700 0.8589 0.3728; 0.3831 0.8513 0.1232; 0.4348 0.5836 0.8161; 0.3181 0.5834 0.5592; 0.4372 0.5859 0.3219; 0.3154 0.5847 0.0666; 0.3700 0.3511 0.8765; 0.3896 0.3578 0.6207; 0.3742 0.3512 0.3740; 0.3864 0.3452 0.1284; 0.4361 0.0863 0.8115; 0.3150 0.0851 0.5634; 0.4378 0.0984 0.3098; 0.3135 0.0836 0.0613; 0.1130 0.8990 0.8804; 0.1322 0.8948 0.6250; 0.1182 0.8965 0.3739; 0.1319 0.8969 0.1251; 0.1860 0.6627 0.8182; 0.0670 0.6606 0.5650; 0.1889 0.6648 0.3136; 0.0638 0.6600 0.0665; 0.1173 0.3928 0.8728; 0.1319 0.3950 0.6247; 0.1183 0.3966 0.3748; 0.1333 0.3890 0.1233; 0.1886 0.1652 0.8119; 0.0630 0.1616 0.5656; 0.1866 0.1619 0.3139; 0.0609 0.1496 0.0584"}}, "notes_on_the_results": {"doubts": ["In every method the tetragonal cell has distorted with the cell's own period, and only 46 to 50% of the Hf and Zr that could have eight bonds keep them. That can halve its permittivity.", "The tetragonal phase's ions don't respond linearly to fields of ±1 MV/cm in r²SCAN+rVV10, so its linear values may hold only for much smaller ones.", "In every method the monoclinic cell lies 30 to 35% of the way from the pure phase to the tetragonal phase, so its permittivity can be far from an undistorted one's."]}, "run_times": ["one phase's search with PET-MAD, and its r²SCAN+rVV10 relaxations in our DFT code, 3 runs (96 atoms): 193 to 444 s each on 4 vCPUs (AMD EPYC).", "one phase's search with PET-MAD, and its r²SCAN+rVV10 relaxations in our DFT code, 3 runs (96 atoms): 168 to 699 s each on 8 vCPUs (AMD EPYC).", "one phase's r²SCAN+rVV10 relaxations in our DFT code as a clamped film, with starts and steps from PET-MAD, 3 runs (96 atoms): 174 to 783 s each on 8 vCPUs (AMD EPYC, Intel Xeon).", "r²SCAN+rVV10 relaxations and responses to fields and strains, for 3 phases, in our DFT code (96 atoms): 6,159 s on 16 vCPUs (Intel Xeon).", "the phases relaxed again in r²SCAN, in our DFT code, with steps from PET-MAD (96 atoms): 203 s on 8 vCPUs (AMD EPYC).", "r²SCAN relaxations and responses to fields and strains, for 3 phases, in our DFT code (96 atoms): 1,904 s on 16 vCPUs (AMD EPYC).", "the phases relaxed again in PBEsol, in our DFT code, with steps from PET-MAD (96 atoms): 155 s on 8 vCPUs (AMD EPYC).", "PBEsol relaxations and responses to fields and strains, for 3 phases, in our DFT code (96 atoms): 7,244 s on 16 vCPUs (Intel Xeon).", "the phases relaxed again in LDA, in our DFT code, with steps from PET-MAD (96 atoms): 198 s on 8 vCPUs (AMD EPYC).", "LDA relaxations and responses to fields and strains, for 3 phases, in our DFT code (96 atoms): 1,408 s on 16 vCPUs (AMD EPYC).", "HSE06 single points in our DFT code, with a search for lower electronic states (96 atoms): 32 s on one H100."]}